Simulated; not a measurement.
{"formula": "RbBe4P3", "space_group": "P4/mmm", "property": "electric field gradients and quadrupole couplings", "method": {"name": "r²SCAN", "program": "dft", "known_error": "In our tests on 74 crystals, 83 quadrupole couplings of various elements lay typically 10% from the measured ones, and within 25% four times in five, though small ones can be far off."}, "notes": ["The gradients are for atoms at rest. Vzz is the tensor's principal value of largest size. A coupling is the size of eQVzz/h, for the isotope's tabulated quadrupole moment Q (Stone, IAEA, INDC(NDS)-0833, 2021). A site's number counts its element's sites in the structure's order.", "The remaining notes are on the crystal's structure and ground state.", "The gap in r²SCAN is typically 20 to 30% too narrow, by our tests."], "values": {"sites": {"Rb": {"Vzz_1e21_V_per_m2": -4.25, "asymmetry": 0.0, "Vzz_axis": "along c", "isotope": "87Rb", "quadrupole_coupling_size_MHz": 13.7, "highest_NQR_line_MHz": 6.87}, "Be": {"Vzz_1e21_V_per_m2": -0.46, "asymmetry": 0.55, "isotope": "9Be", "quadrupole_coupling_size_MHz": 0.586, "highest_NQR_line_MHz": 0.308}, "P1": {"Vzz_1e21_V_per_m2": 0.061, "asymmetry": 0.0}, "P2": {"Vzz_1e21_V_per_m2": -1.24, "asymmetry": 0.0}}}, "structure": {"cell": {"a": 3.652, "c": 9.781}, "sites": [["Rb", "1a", 0, 0, 0], ["Be", "4i", 0, 0.5, 0.3564], ["P", "1b", 0, 0, 0.5], ["P", "2h", 0.5, 0.5, 0.239]], "relaxed_in": "r²SCAN", "starting_structure": "a calculated one, made by putting other elements into a structure from the Materials Project or the Crystallography Open Database and relaxing it with the learned potential PET-OMat"}, "ground_state": {"method": "r²SCAN", "program": "dft", "energy_above_hull_meV_per_atom": 0, "magnetic_order": "none"}, "run_times": {"this_property": ["r²SCAN single point with electric field gradients (8 atoms, 294 k-points): 5 s on 4 vCPUs (Intel Xeon)."]}}